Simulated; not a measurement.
{"material": "amorphous SiO₂/largely crystalline HfO₂ with an oxide layer of 50% Ge and 50% Ho", "family": "dipole layers between amorphous silica and largely crystalline hafnia", "design": {"dopant": "Ho", "codopant": "Ge", "share": 50}, "added_cations_1e14_per_cm2": {"Ge": 3.63, "Ho": 3.63}, "method": "Learned potentials made this structure. NEP89 quenched the two films, and PET-MAD relaxed them, and then, with every mass set to 25 u, melted the middle of the stack at 5000 K, held it at 3200 K for 4.5 ps, cooled it to 1400 K in 9 ps and then to 100 K, and relaxed it. r²SCAN in our DFT code at 500 eV (PAW, Γ point, dipole correction) then relaxed it for up to 12 steps, towards 0.12 eV/Å. Atoms tagged 0 stayed where the potentials put them, and those tagged 2 moved as one body. The undoped stacks' and crystalline oxides' values were calculated beforehand in our DFT code, with the same PAW files. A threshold shift is the vacuum step of a blank, which is the same stack with a layer of HfO₂, less this stack's. The learned potential is poor for open 4f shells, so it melted Y in place of Ho, and only the DFT relaxation tells the two apart. There Ho is trivalent, with its 4f electrons held in the core, so their levels are left out of the gap.", "check_against_measurements": "This method missed its check: for six elements, differences between mean shifts were 0.32 V off, where 0.25 was allowed and predicting no change gives 0.44. That supports a large change's direction, and not its size. The other quantities are unchecked. No measured shift was compared for Ge. No measured shift was compared for Ho.", "limits": "There is no silicon channel, gate metal or fixed charge, and the layer was put at the interface by hand. The potentials have no explicit long-range electrostatics. PET-MAD's energies favour large dipoles more than r²SCAN's do, so it probably exaggerates differences between layers. The slab's free faces can set its gap. The melt's height is fixed by an assumed volume for each oxide, which the added thickness mostly repeats.", "note": "This is one small glass. Its step scatters from glass to glass by 0.6 to 1.2 V, depending on the layer, so only the mean of many is a prediction. A state's shares are as our DFT code divides it among the atoms, and another division would give other shares.", "caution": "Some of these results are doubtful; see the notes after them.", "zero_of_the_shifts": "The blank only adds HfO₂ to HfO₂, which should shift nothing, yet its vacuum step lies 0.26 ± 0.05 V from that of the stack with no layer, for an unknown cause. So the zero of these shifts is unsure by about that much, and those from the blank were mostly more negative than the measured ones. This layer's mean shift is negative from the blank and positive from the stack with no layer, so the calculation doesn't show which way it moves a threshold.", "threshold_shift_of_all_cells_V": {"mean": -0.225, "standard_error": 0.069, "cells": 126, "mean_from_the_stack_with_no_layer": 0.033}, "r2SCAN": {"vacuum_step_hafnia_less_silica_eV": -0.174, "slab_gap_eV": 3.806, "highest_filled_state_shares": {"O": 0.95, "Si": 0.0, "Hf": 0.05, "Ho": 0.0, "Ge": 0.0}, "lowest_empty_state_shares": {"O": 0.64, "Si": 0.07, "Hf": 0.12, "Ho": 0.06, "Ge": 0.12}, "threshold_shift_V": -1.41, "largest_force_left_eV_per_angstrom": 0.114, "dopants": {"Ge": {"effective_coordination_number": 3.92, "oxygen_bond_angstrom": 1.754, "share_of_its_oxygens_on_Si": 0.31, "share_of_its_oxygens_on_Hf": 0.5}, "Ho": {"effective_coordination_number": 5.05, "oxygen_bond_angstrom": 2.235, "share_of_its_oxygens_on_Si": 0.3, "share_of_its_oxygens_on_Hf": 0.65}}, "Si_O_Si_bridges": 42, "oxygens_on_one_Si": 12, "O_O_bonds": 0}, "structure_from_the_learned_potentials": {"cell_angstrom": [10.5, 10.5, 29.0], "elements": "O O Si O O O O Si O O O Si O O O Si O Si Si O O O O O O O Si O Si Si O O O Si O O Si O Si O Si O O O O Si O O Si O Si O O O O Si O O Si O O Si Si O O Si Si O Si Si O O O Hf O Hf O Hf Hf Hf Hf Hf O O O O O Hf O O O O O O O Hf O Hf O Hf O Hf O O Hf O Hf O Hf O O O Hf O O O O Hf O O O O O Hf O Hf Hf O O O Hf O Hf O O O O Hf O Hf O O O O O O O O Ho O Ge O Ge Ge O O Ho Ge O O O O O Ho Ho O", "tags": "0111011001111001111101001101100101010000011001100000110001111011000011011112221212222212111212112221222111221211112221221212112112111111222221211111111111111111111111", "positions_angstrom": [[8.967, 6.445, 8.143], [1.942, 9.453, 12.106], [2.214, 2.69, 11.44], [5.16, 6.706, 9.712], [9.405, 0.626, 8.03], [7.965, 1.28, 12.68], [9.205, 5.078, 10.272], [9.169, 3.607, 6.275], [5.308, 5.463, 5.316], [4.338, 5.336, 11.876], [8.01, 10.494, 15.116], [7.786, 7.64, 11.94], [3.948, 7.891, 11.653], [7.286, 8.563, 7.907], [1.901, 3.538, 7.556], [0.745, 0.057, 11.892], [8.203, 0.102, 10.26], [2.015, 4.351, 8.931], [9.545, 10.312, 9.394], [2.86, 9.46, 9.672], [4.008, 9.13, 7.396], [3.586, 4.755, 9.137], [6.119, 5.39, 7.748], [0.86, 5.498, 8.817], [6.349, 6.839, 12.183], [7.475, 9.097, 12.605], [3.455, 10.267, 8.392], [8.738, 2.628, 10.643], [3.312, 9.285, 11.219], [6.698, 5.622, 6.197], [3.082, 10.198, 5.234], [0.293, 0.18, 10.35], [2.336, 0.606, 7.568], [0.629, 2.572, 16.357], [7.866, 4.524, 5.85], [1.392, 1.514, 12.188], [9.377, 0.523, 6.403], [7.292, 7.122, 5.841], [1.704, 3.716, 5.954], [3.676, 7.601, 5.101], [1.979, 0.696, 5.973], [4.462, 10.402, 11.459], [9.071, 7.025, 12.641], [3.804, 6.419, 7.28], [4.608, 0.813, 8.914], [2.977, 5.245, 12.818], [6.225, 1.776, 10.747], [8.884, 2.026, 5.95], [8.414, 7.812, 8.818], [9.402, 3.874, 7.86], [4.685, 5.792, 8.472], [0.396, 0.261, 5.825], [1.524, 3.448, 10.206], [2.468, 3.675, 12.712], [2.661, 4.949, 5.391], [9.754, 5.168, 8.765], [0.123, 4.007, 5.592], [9.834, 4.119, 12.619], [7.76, 1.424, 11.081], [3.734, 5.061, 14.246], [7.829, 7.653, 10.313], [7.172, 8.71, 6.273], [8.726, 4.063, 11.414], [3.665, 2.26, 10.92], [8.358, 9.813, 5.904], [4.127, 9.036, 5.78], [3.829, 6.07, 5.698], [2.122, 2.226, 5.397], [4.999, 6.728, 11.312], [4.775, 1.182, 10.498], [5.762, 9.239, 5.607], [9.713, 8.768, 8.979], [10.195, 7.39, 17.839], [4.044, 6.189, 15.987], [9.839, 5.791, 15.191], [3.874, 9.43, 22.365], [0.372, 5.548, 23.844], [2.121, 1.593, 23.468], [5.896, 8.532, 17.058], [7.369, 4.186, 22.375], [0.618, 5.839, 16.952], [2.122, 6.845, 23.473], [9.112, 5.596, 21.893], [7.374, 7.993, 23.899], [9.109, 0.345, 21.881], [0.371, 7.991, 23.895], [1.984, 6.462, 15.689], [0.371, 4.182, 22.37], [7.421, 9.719, 20.28], [7.726, 7.752, 16.606], [6.769, 3.454, 17.515], [5.624, 8.315, 22.084], [4.774, 4.494, 19.501], [2.12, 5.595, 21.889], [7.494, 6.787, 19.699], [9.303, 6.03, 19.854], [7.369, 2.74, 23.897], [7.371, 9.432, 22.365], [9.118, 3.069, 22.081], [9.573, 3.076, 18.933], [9.12, 8.315, 22.081], [0.37, 9.43, 22.366], [7.366, 0.298, 23.839], [0.034, 4.275, 20.211], [5.642, 10.451, 19.662], [0.437, 9.613, 20.303], [9.117, 1.595, 23.467], [5.62, 3.069, 22.083], [1.989, 7.699, 19.64], [5.623, 5.597, 21.891], [5.451, 8.477, 18.957], [2.119, 5.975, 18.403], [6.108, 4.375, 13.677], [7.272, 4.279, 12.058], [3.873, 0.296, 23.838], [2.123, 3.066, 22.078], [0.372, 2.739, 23.89], [9.206, 0.034, 19.718], [5.618, 0.346, 21.879], [3.872, 7.99, 23.895], [7.573, 4.04, 20.134], [2.122, 8.316, 22.081], [7.887, 3.938, 14.825], [5.623, 6.844, 23.477], [1.03, 3.775, 17.463], [5.494, 6.576, 19.753], [5.619, 1.591, 23.468], [3.698, 4.131, 16.725], [3.716, 7.113, 20.343], [0.363, 0.298, 23.838], [2.034, 0.402, 19.681], [4.433, 8.108, 15.852], [2.952, 4.005, 18.519], [2.161, 9.317, 18.488], [5.937, 5.748, 15.108], [0.197, 1.502, 19.483], [7.368, 5.549, 23.855], [9.12, 6.846, 23.477], [3.868, 2.738, 23.897], [3.872, 4.182, 22.372], [2.118, 0.343, 21.885], [5.439, 1.897, 19.489], [3.871, 5.548, 23.847], [0.301, 7.074, 20.393], [5.455, 6.334, 17.618], [10.22, 8.677, 15.37], [3.813, 10.019, 20.327], [9.267, 4.974, 17.977], [7.613, 1.312, 16.796], [5.256, 2.745, 14.221], [6.229, 3.367, 19.197], [8.992, 9.97, 17.766], [8.399, 10.286, 13.476], [9.318, 8.561, 16.805], [6.032, 10.488, 17.529], [0.409, 3.337, 14.916], [3.264, 2.915, 14.907], [9.539, 4.276, 14.316], [9.672, 2.201, 16.93], [1.893, 1.664, 16.076], [1.836, 6.29, 12.66], [2.756, 2.172, 19.041], [10.122, 10.012, 12.932], [0.357, 7.442, 13.774], [7.42, 5.438, 16.688], [8.139, 1.648, 19.051]]}, "structure_after_r2SCAN": {"cell_angstrom": [10.5, 10.5, 29.0], "elements": "O O Si O O O O Si O O O Si O O O Si O Si Si O O O O O O O Si O Si Si O O O Si O O Si O Si O Si O O O O Si O O Si O Si O O O O Si O O Si O O Si Si O O Si Si O Si Si O O O Hf O Hf O Hf Hf Hf Hf Hf O O O O O Hf O O O O O O O Hf O Hf O Hf O Hf O O Hf O Hf O Hf O O O Hf O O O O Hf O O O O O Hf O Hf Hf O O O Hf O Hf O O O O Hf O Hf O O O O O O O O Ho O Ge O Ge Ge O O Ho Ge O O O O O Ho Ho O", "tags": "0111011001111001111101001101100101010000011001100000110001111011000011011112221212222212111212112221222111221211112221221212112112111111222221211111111111111111111111", "positions_angstrom": [[8.967, 6.445, 8.143], [1.968, 9.466, 12.1], [2.266, 2.724, 11.455], [5.162, 6.713, 9.706], [9.405, 0.626, 8.03], [7.93, 1.272, 12.67], [9.218, 5.07, 10.268], [9.169, 3.607, 6.275], [5.308, 5.463, 5.316], [4.361, 5.364, 11.872], [8.084, 10.586, 15.133], [7.833, 7.645, 11.957], [4.022, 7.936, 11.669], [7.286, 8.563, 7.907], [1.901, 3.538, 7.556], [0.78, 0.079, 11.876], [8.236, 0.088, 10.273], [2.016, 4.353, 8.935], [9.568, 10.308, 9.393], [2.889, 9.453, 9.676], [4.008, 9.13, 7.396], [3.588, 4.756, 9.125], [6.119, 5.39, 7.748], [0.86, 5.498, 8.817], [6.396, 6.834, 12.178], [7.524, 9.077, 12.674], [3.455, 10.267, 8.392], [8.785, 2.612, 10.656], [3.343, 9.307, 11.228], [6.698, 5.622, 6.197], [3.082, 10.198, 5.234], [0.333, 0.172, 10.328], [2.336, 0.606, 7.568], [0.732, 2.653, 16.359], [7.866, 4.524, 5.85], [1.448, 1.527, 12.159], [9.377, 0.523, 6.403], [7.292, 7.122, 5.841], [1.704, 3.716, 5.954], [3.676, 7.601, 5.101], [1.979, 0.696, 5.973], [4.465, 10.454, 11.465], [9.128, 7.017, 12.628], [3.804, 6.419, 7.28], [4.608, 0.813, 8.914], [3.016, 5.271, 12.836], [6.264, 1.784, 10.688], [8.884, 2.026, 5.95], [8.414, 7.812, 8.818], [9.402, 3.874, 7.86], [4.685, 5.792, 8.472], [0.396, 0.261, 5.825], [1.548, 3.464, 10.221], [2.532, 3.692, 12.736], [2.661, 4.949, 5.391], [9.754, 5.168, 8.765], [0.123, 4.007, 5.592], [9.878, 4.108, 12.612], [7.784, 1.422, 11.073], [3.777, 5.122, 14.259], [7.852, 7.68, 10.323], [7.172, 8.71, 6.273], [8.766, 4.052, 11.419], [3.715, 2.322, 10.901], [8.358, 9.813, 5.904], [4.127, 9.036, 5.78], [3.829, 6.07, 5.698], [2.122, 2.226, 5.397], [5.037, 6.744, 11.313], [4.797, 1.213, 10.486], [5.762, 9.239, 5.607], [9.718, 8.766, 8.956], [10.292, 7.514, 17.827], [4.139, 6.281, 15.982], [9.967, 5.831, 15.16], [3.975, 9.55, 22.364], [0.473, 5.669, 23.844], [2.222, 1.713, 23.467], [6.0, 8.625, 17.061], [7.47, 4.306, 22.374], [0.726, 5.966, 16.964], [2.223, 6.966, 23.472], [9.213, 5.716, 21.892], [7.475, 8.114, 23.899], [9.211, 0.465, 21.881], [0.473, 8.111, 23.895], [2.067, 6.564, 15.662], [0.472, 4.303, 22.369], [7.526, 9.839, 20.28], [7.822, 7.824, 16.609], [6.887, 3.538, 17.505], [5.726, 8.436, 22.083], [4.878, 4.593, 19.489], [2.222, 5.715, 21.889], [7.59, 6.895, 19.735], [9.399, 6.143, 19.853], [7.47, 2.861, 23.896], [7.472, 9.552, 22.364], [9.219, 3.19, 22.08], [9.665, 3.19, 18.93], [9.222, 8.436, 22.08], [0.472, 9.551, 22.366], [7.467, 0.419, 23.838], [0.126, 4.386, 20.198], [5.743, 10.54, 19.662], [0.547, 9.719, 20.296], [9.218, 1.715, 23.466], [5.721, 3.189, 22.083], [2.082, 7.833, 19.672], [5.724, 5.718, 21.89], [5.561, 8.572, 18.96], [2.216, 6.103, 18.395], [6.196, 4.422, 13.692], [7.312, 4.282, 12.046], [3.974, 0.416, 23.837], [2.224, 3.186, 22.077], [0.473, 2.859, 23.89], [9.313, 0.145, 19.728], [5.72, 0.466, 21.879], [3.973, 8.11, 23.894], [7.673, 4.14, 20.122], [2.223, 8.436, 22.08], [7.97, 4.031, 14.83], [5.724, 6.965, 23.477], [1.133, 3.896, 17.422], [5.594, 6.678, 19.768], [5.72, 1.712, 23.467], [3.797, 4.23, 16.732], [3.817, 7.215, 20.334], [0.464, 0.418, 23.837], [2.138, 0.526, 19.68], [4.54, 8.193, 15.855], [3.042, 4.131, 18.528], [2.257, 9.439, 18.491], [6.01, 5.811, 15.103], [0.294, 1.613, 19.478], [7.469, 5.669, 23.854], [9.221, 6.966, 23.476], [3.969, 2.858, 23.896], [3.973, 4.302, 22.371], [2.22, 0.463, 21.884], [5.554, 1.985, 19.464], [3.972, 5.668, 23.846], [0.395, 7.176, 20.392], [5.574, 6.425, 17.607], [10.25, 8.724, 15.319], [3.91, 10.129, 20.323], [9.36, 5.094, 17.956], [7.729, 1.382, 16.837], [5.325, 2.81, 14.216], [6.328, 3.465, 19.186], [9.083, 10.075, 17.758], [8.438, 10.315, 13.496], [9.402, 8.662, 16.791], [6.142, 10.571, 17.52], [0.495, 3.356, 14.887], [3.365, 2.992, 14.957], [9.631, 4.312, 14.315], [9.776, 2.289, 16.936], [2.004, 1.748, 16.112], [1.871, 6.306, 12.629], [2.846, 2.315, 19.062], [10.143, 10.077, 12.907], [0.404, 7.431, 13.78], [7.495, 5.519, 16.69], [8.245, 1.746, 19.046]]}, "notes_on_the_results": {"known_limit": "Where our DFT code holds a lanthanide's 4f shell in the core, it uses pslibrary's PAW files with an added f projector. That projector was set by agreement with VASP, so a repeat in VASP isn't wholly independent. "}, "run_times": ["melt and quench of 2 cells with the learned potential PET-MAD, 64 runs (166 atoms): 2,345 to 5,804 s each on 4 vCPUs (AMD EPYC, Intel Xeon).", "r²SCAN relaxation in our DFT code, 127 runs (166 atoms): 104 to 1,293 s each on 16 vCPUs (AMD EPYC, Intel Xeon).", "HSE06 single point in our DFT code, 4 runs (166 atoms): 643 to 992 s each on 16 vCPUs (AMD EPYC)."]}